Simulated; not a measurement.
{"formula": "In(NO3)3", "space_group": "Cc", "property": "a calculation that gave no result", "of": {"calculation": "a switching path"}, "method": {"name": "a switching path, for the crystal as relaxed in r²SCAN", "program": "The DFT code for the ground state"}, "notes": ["The remaining notes are on the crystal's structure and ground state.", "The gap in r²SCAN is typically 20 to 30% too narrow, by our tests."], "caution": "The crystal's structure or ground state is in some doubt; see the notes after the results.", "structure": {"cell": {"a": 13.713, "b": 7.641, "c": 8.842, "beta": 122.23}, "sites": [["In", "4a", 0, 0.2292, 0], ["N", "4a", 0.0294, 0.4918, 0.7616], ["N", "4a", 0.2309, 0.162, 0.1845], ["N", "4a", 0.4321, 0.4388, 0.6996], ["O", "4a", 0.0424, 0.3321, 0.8116], ["O", "4a", 0.0559, 0.3864, 0.3635], ["O", "4a", 0.1615, 0.0593, 0.0649], ["O", "4a", 0.1908, 0.2958, 0.2156], ["O", "4a", 0.3361, 0.1312, 0.2678], ["O", "4a", 0.3648, 0.3312, 0.5858], ["O", "4a", 0.4074, 0.5103, 0.8023], ["O", "4a", 0.4879, 0.0118, 0.5952], ["O", "4a", 0.5246, 0.4723, 0.7075]], "relaxed_in": "r²SCAN", "starting_structure": "a calculated one from the Alexandria database"}, "ground_state": {"method": "r²SCAN", "program": "dft", "energy_above_hull_meV_per_atom": 0, "magnetic_order": "none"}, "notes_on_the_results": {"notes": ["The polarisation would be the change from a reference, a non-polar structure halfway to the reversed crystal, and each near one that DFT was given couldn't be relaxed, or changed too far as it relaxed. The search went on to far references, which take a large shear, or a shift of over 1.2 Å for some atom or 0.56 Å as a root mean square, but any that DFT was given couldn't be relaxed, or changed too far as it relaxed. Of three far references that were found, DFT was given only the nearest two.", "The remaining notes are on the crystal's structure and ground state.", "The crystal's relaxation moved far from the starting structure."]}, "run_times": {"this_calculation": ["r²SCAN relaxation, 8 runs (26 atoms): from 11 s (80 k-points, 2 steps) to 52 s (3×3×3 k-mesh, 24 steps) on 16 vCPUs (AMD EPYC), summing to 3.5 min.", "The learned potential PET-OMat, screening of polarisation-switching paths (26 atoms, 3 paths): 86 s on 4 vCPUs (AMD EPYC).", "r²SCAN relaxation, unconverged (26 atoms, 3×3×3 k-mesh, 30 steps): 43 s on 16 vCPUs (AMD EPYC).", "Together these used 72 vCPU-minutes."]}}